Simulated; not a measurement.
{"formula": "AgCu(SO4)2", "space_group": "C2/m", "property": "relaxed structure and formation energy", "method": {"name": "r²SCAN", "program": "dft", "known_error": "On oxides and halides in our tests, it missed measured formation enthalpies by 0.07 eV per atom and volumes by 1% on average. Its competing phases and elements may have used any of our builds. Put on one zero, their energies agreed within 0.13 meV per atom in nine of ten, but about one magnetic run in fifty ended in another state."}, "notes": ["A learned potential took the relaxation's first steps, and DFT finished it. No distortion of lower symmetry was looked for, except any that an order of spins or orbitals brings, so the crystal may be unstable against one.", "The hull is built from a list of measured and predicted phases of these elements, in the same method. Most of those were relaxed by a learned potential and then loosely by DFT, which in a few left the potential's cell as it was.", "In our tests the cohesive energies of 22 transition metals missed by 0.4 eV per atom on average, and a compound carries its elements' errors in proportion.", "A label such as O1 counts that element's sites, in the structure's order.", "Through its 6 O, Ag shares edges with 2 Cu, and corners with 6 S. Through its 6 O, Cu shares edges with 2 Ag, and corners with 6 S. Through its 4 O, S shares corners with 3 Ag and 3 Cu.", "The formation energy is relative to fcc Ag, fcc Cu, orthorhombic S₈ and O₂ molecules.", "Our list of phases has no other structure of this formula, so none was compared.", "r²SCAN binds monovalent Cu in oxides too weakly against divalent Cu and the metal, by about 0.1 eV for each Cu atom in our test against measurement. So it makes Cu₂O unstable against CuO and Cu, though the real one is stable.", "Without a U, r²SCAN can turn an insulating oxide or halide with moments into a metal.", "r²SCAN can give a metal moments that are too large, or that the real one lacks, and can choose the wrong order."], "caution": "Some of these results are doubtful; see the notes after them.", "structure": {"cell": {"a": 7.898, "b": 5.243, "c": 6.982, "beta": 89.49}, "sites": [["Ag", "2a", 0, 0, 0], ["Cu", "2c", 0, 0, 0.5], ["S", "4i", 0.3543, 0, 0.2763], ["O", "4i", 0.2399, 0, 0.4437], ["O", "4i", 0.27, 0, 0.0908], ["O", "8j", 0.0354, 0.2682, 0.7136]], "relaxed_in": "r²SCAN", "before_relaxation": {"source": "a calculated one, made by putting other elements into a structure from the Materials Project or the Crystallography Open Database and relaxing it with the learned potential PET-OMat", "space_group": "C2/m", "cell": {"a": 8.091, "b": 5.374, "c": 7.028, "beta": 90.74}, "sites": [["Ag", "2a", 0, 0, 0], ["Cu", "2c", 0, 0, 0.5], ["S", "4i", 0.3466, 0, 0.2728], ["O", "4i", 0.2366, 0, 0.439], ["O", "4i", 0.2594, 0, 0.0859], ["O", "8j", 0.0454, 0.2718, 0.7191]]}}, "values": {"formation_energy_eV_per_atom": -1.105, "energy_above_hull_meV_per_atom": 11, "cohesive_energy_eV_per_atom": 4.06, "band_gap_eV": 0.0, "states_at_fermi_level_per_eV_per_atom": 0.08, "unenhanced_sommerfeld_coefficient_mJ_per_K2_per_mol_of_atoms": 0.19, "density_g_per_cm3": 4.18, "volume_Å3_per_atom": 12.05, "magnetic_order": "antiferromagnetic", "kind_of_order_is_decided_in_this_method": false, "net_moment_μB_per_formula_unit": 0.0, "dimensions_of_bonding": 3, "is_polar": false, "nearest_neighbours_Å": {"S–O": 1.46, "Cu–O": 1.93, "Ag–O": 2.23}, "neighbours": {"Ag": "6 O (2 at 2.23 and 4 at 2.46 Å) [AgO₆ octahedron, uneven bonds, angles 70 to 110°]", "Cu": "6 O (2 at 1.93 and 4 at 2.07 Å) [CuO₆ octahedron, angles 86 to 94°]", "S": "4 O (1 at 1.46, 1 at 1.47 and 2 at 1.50 Å)", "O1": "1 S at 1.47 Å and 1 Cu at 1.93 Å (S–O–Cu 139°)", "O2": "1 S at 1.46 Å and 1 Ag at 2.23 Å (S–O–Ag 134°)", "O3": "1 S at 1.50 Å, 1 Cu at 2.07 Å (S–O–Cu 132°) and 1 Ag at 2.46 Å"}, "shortest_distances_of_other_pairs_Å": {"Ag–Cu": 3.49}, "lowest_mixture_of_other_formulas": [{"formula": "CuSO4", "space_group": "Pnma", "share_of_atoms": 0.5, "formation_energy_eV_per_atom": -1.219, "structure_is_from": "the Materials Project"}, {"formula": "AgSO4", "space_group": "C2/c", "share_of_atoms": 0.5, "formation_energy_eV_per_atom": -1.013, "structure_is_from": "the Materials Project"}], "energy_above_that_mixture_meV_per_atom": 11}, "notes_on_the_results": {"notes": ["The states at the Fermi level are averaged over about 0.1 eV. Its bands overlap so little that this average may be what gives it most of them, so they and the Sommerfeld coefficient are only rough.", "The magnetic order is undecided, since the lowest states are too close to rank with confidence.", "A non-collinear magnetic order, of which none was calculated, is likely to be lower.", "It has no gap, as the valence and conduction bands overlap, by at least 0.04 eV."]}, "run_times": {"relaxation_and_ground_state": ["The learned potential PET-MAD, first guess at the structure, which DFT may not use (12 atoms): 12 s on 4 vCPUs (Intel Xeon).", "r²SCAN single point, 8 runs (12 atoms): from 10 s (147 k-points, light settings) to 17 s (160 k-points, spin-polarised, light settings) on 4 vCPUs (AMD EPYC), summing to 2.0 min.", "r²SCAN single point, 12 runs (spin-polarised): from 8 s (24 atoms, 72 k-points, light settings) to 32 s (24 atoms, 378 k-points) on 16 vCPUs, summing to 3.8 min.", "r²SCAN relaxation (12 atoms, 288 k-points, spin-polarised, 8 steps): 36 s on 16 vCPUs (AMD EPYC).", "r²SCAN single point with band energies, 3 runs (24 atoms, 378 k-points, spin-polarised): from 34 s (bands at 38 k-points) to 52 s (bands at 234 k-points) on 16 vCPUs (AMD EPYC), summing to 2.0 min.", "Together these used 1.9 vCPU-hours."]}}